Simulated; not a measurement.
{"formula": "BaNiIrO6", "space_group": "P312", "property": "electric field gradients and quadrupole couplings", "method": {"name": "r²SCAN+U (U = 2.4 eV on Ni)", "program": "our DFT code", "known_error": "These runs use our DFT code's usual PAW data, as the ground state did."}, "notes": ["The gradients are for atoms at rest. Vzz is the tensor's principal value of largest size. A coupling is the size of eQVzz/h, for the isotope's tabulated quadrupole moment Q (Stone, IAEA, INDC(NDS)-0833, 2021).", "Spin–orbit coupling is left out, which can move the gradients at and beside Ir. In our tests it moved some heavy elements' by next to nothing, and Bi's in Bi₂Se₃ by over half.", "The gradient at Ir depends on how its open d shell is filled, which spin–orbit coupling, left out here, can change. In our tests on four salts of Fe with nearly degenerate d orbitals, the splittings were mostly 1.6 to 3 times too large.", "The remaining notes are on the crystal's structure and ground state.", "The magnetic orders were compared without spin–orbit coupling, which is strong on Ir, and can change which is lowest.", "r²SCAN+U can choose the wrong magnetic order, or give one to a crystal that really has none."], "caution": "Some of these results are doubtful; see the notes after them.", "structure": {"cell": {"a": 5.035, "c": 5.815}, "sites": [["Ba", "1a", 0, 0, 0], ["Ni", "1d", "1/3", "2/3", 0.5], ["Ir", "1f", "2/3", "1/3", 0.5], ["O", "6l", 0.3713, -0.0082, 0.6799]], "relaxed_in": "r²SCAN+U (U = 2.4 eV on Ni)", "starting_structure": "a calculated one from the Alexandria database"}, "values": {"sites": {"Ba": {"Vzz_1e21_V_per_m2": -17.9, "asymmetry": 0.0, "isotope": "137Ba", "quadrupole_coupling_size_MHz": 102, "highest_NQR_line_MHz": 51.1}, "Ni": {"Vzz_1e21_V_per_m2": -0.123, "asymmetry": 0.92, "isotope": "61Ni", "quadrupole_coupling_size_MHz": 0.481, "highest_NQR_line_MHz": 0.273}, "Ir": {"Vzz_1e21_V_per_m2": 10.4, "asymmetry": 0.07, "Vzz_axis": "along c", "isotope": "191Ir", "quadrupole_coupling_size_MHz": 205, "highest_NQR_line_MHz": 102}, "O": {"Vzz_1e21_V_per_m2": -7.83, "asymmetry": 0.76, "isotope": "17O", "quadrupole_coupling_size_MHz": 4.85, "highest_NQR_line_MHz": 1.33}}}, "ground_state": {"method": "r²SCAN+U", "program": "our DFT code", "energy_above_hull_meV_per_atom": 64, "magnetic_order": "antiferromagnetic"}, "notes_on_the_results": {"notes": ["Among the atoms of Ir, Vzz lies along 2 different directions.", "By Löwdin's projections in our DFT code, Ir's d orbitals hold 6.56 electrons, and dxy + dx²−y² − (dxz + dyz)/2 − dz² is −0.01, with z along the axis of Vzz. These counts move charge from anions to cations, so they compare only between sites with like neighbours, and to about 0.03 electron. A positive imbalance makes Vzz more positive, but uneven p orbitals, which aren't counted, often outweigh it.", "The gradient at Ir is less sure than the known error says.", "The gradient at Ni is less sure than the known error says. In our repeats of gradients over 0.3 × 10²¹ V/m² that passed our other checks, our DFT code's and VASP's sizes differed by over a quarter at 17 of 48 sites of Ni, against 4% of the sites of most other elements.", "The gradients are those of the magnetic state, whose order, uneven filling of the orbitals or slight distortion can give a site a gradient or an asymmetry that the structure's symmetry forbids. Where it makes a site's atoms differ, the largest is given. Vzz runs from −7.83 to −7.59 at O. An NQR line leaves out the hyperfine field of that order, which would split it.", "Where the asymmetry is near 1, Vzz's sign and axis say little.", "The remaining notes are on the crystal's structure and ground state.", "In its magnetic order, a distortion shifts atoms by up to 0.01 Å, which is averaged out in the structure that is given.", "The crystal has moments on Ir, which has no U, and in our tests on such compounds the gap in r²SCAN+U was typically a third of HSE06's."]}, "run_times": {"this_property": ["Our DFT code, r²SCAN+U single point with electric field gradients (36 atoms, 128 k-points, spin-polarised): 84 s on 16 vCPUs (Intel Xeon).", "Our DFT code, r²SCAN+U single point (36 atoms, 128 k-points, spin-polarised): 4.4 min on 16 vCPUs (AMD EPYC).", "Together these used 93 vCPU-minutes."]}}